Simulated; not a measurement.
{"formula": "Ag3AsS4", "space_group": "Pmn2_1", "property": "point defect", "of": {"defect": "Er on Ag's site", "site": ["Ag", "2a", 0, 0.1495, 0]}, "method": {"name": "r²SCAN supercell at one k-point, searched from several starting structures in PBEsol, corrected for its size, and set against HSE06's band edges, with the 4f electrons of Er held in the core, as many as Er³⁺ has", "program": "VASP 6.6.1, with our DFT code for the band edges and the permittivity, and pydefect 0.10.1 for the correction", "known_error": "This sort of defect wasn't checked systematically, but donors' levels deeper than 0.1 eV were 0.4 eV from measured ones on average, and anion vacancies' 0.6 eV; any level at which the 4f shell of Er gains or loses an electron is missing, and so is any charge that needs one; formation energies were 0.5 eV off for Schottky and Frenkel pairs, nearly all in halides, and a like calculation of neutral oxygen vacancies was 0.8 eV off."}, "notes": ["Charges from +2 to 0 were calculated, in a supercell of 48 atoms whose images lie 9.6 Å apart. There, at one mean-value k-point, away from Γ, VASP relaxed eleven defect structures with PBEsol, and then, with r²SCAN, the best at each charge that the defect held. A relaxation stops, often at its first step in the second functional, once it is predicted to gain under 4 meV more in the first or 8 meV in the second, and that gain is counted. One that runs out of steps may have up to 50 meV left. The size correction (after Kumagai and Oba) uses a static permittivity of 9.7 to 10.3 by axis. Of two sites it is on the one that is lowest at a charge of +2, by 0.04 eV in PBEsol. Its other charges were started only there, and on another site its levels may differ.", "Only the nearest neighbours are listed, so longer bonds may be left out.", "The remaining notes are on the crystal's structure and ground state.", "r²SCAN puts Cu's and Ag's filled d levels too high, so such a compound's gap is typically 0.6 to 1.1 eV too narrow, and can close."], "caution": "Some of these results are doubtful; see the notes after them.", "structure": {"cell": {"a": 7.817, "b": 6.987, "c": 6.615}, "sites": [["Ag", "2a", 0, 0.1495, 0], ["Ag", "4b", 0.2327, 0.3096, 0.46], ["As", "2a", 0, 0.8143, 0.4792], ["S", "2a", 0, 0.1029, 0.6101], ["S", "2a", 0, 0.8132, 0.1485], ["S", "4b", 0.2294, 0.6592, 0.5839]], "relaxed_in": "r²SCAN", "starting_structure": "a measured one from the Crystallography Open Database"}, "values": {"host_band_gap_eV": 1.56, "stable_charges": [2, 0], "further_charges_may_be_stable": true, "transition_levels": [{"charges": "+2/0", "above_valence_band_eV": 0.95, "below_conduction_band_eV": 0.62}], "formation_energy_with_fermi_level_at_valence_band_top_eV": {"+2": 0.3, "+1": 1.37, "0": 2.19}, "formation_energy_with_fermi_level_in_mid_gap_eV": 1.86, "growth_for_these_energies": {"favours_the_defect": "most", "chemical_potentials_from_elements_at_0_K_eV": {"Er": -5.99, "Ag": -0.23}, "in_equilibrium_with": ["solid Ag₃AsS₃ from the Materials Project", "solid Er₂S₃ (structure by analogy)", "solid AgAsS₂ from the Materials Project"]}, "capture_of_a_carrier": {"charge_before": 0, "captures": "hole", "zero_phonon_line_eV": 0.83, "relaxation_energy_eV": 0.33, "mean_phonon_energy_meV": 19, "huang_rhys_factor": null, "classical_barrier_to_nonradiative_capture_eV": 0.18, "emission_peak_if_radiative_eV": 0.49, "emission_width_at_300_K_eV": 0.32}}, "ground_state": {"method": "r²SCAN", "program": "our DFT code", "energy_above_hull_meV_per_atom": 0, "magnetic_order": "none"}, "notes_on_the_results": {"notes": ["Aligned by the mean electrostatic potential, HSE06's valence-band top lies 0.47 eV below r²SCAN's, and its conduction-band bottom 0.25 eV above r²SCAN's, whose gap is 0.84 eV with the supercell's settings. Unless it is said below, a deep level stays put while those edges move, so its depth changes by that edge's shift.", "The level (+2/0) takes more than one electron at once (negative U), and there the charge +1 lies 0.12 eV higher.", "At a charge of +2, it has 5 S at 2.66 to 2.85 Å, where Ag had 4 S at 2.55 to 2.60 Å, and lies 0.4 Å off the site, and one S atom has moved 0.9 Å towards the defect's site. At a charge of 0, it has 4 S at 2.50 to 2.72 Å, where Ag had 4 S at 2.55 to 2.60 Å, and lies 0.9 Å off the site, and one S atom has moved 1.0 Å off its site.", "At a charge of 0 the defect can capture a hole from the valence-band top, which frees 0.83 eV. The atoms then move, by 9.7 amu^½ Å in mass-weighted distance, and give 0.33 eV to phonons, so the emission peaks at 0.49 eV. Of that relaxation, 0.03 eV is the correction for the cell's size, mostly for the ions' polarisation beyond it. The motion and its forces are only those within the cell. By the forces that set off that motion, the phonons' mean energy is 19 meV, and so the Huang–Rhys factor is 18. That makes the band 0.19 eV wide at half its height in the cold, and 0.32 eV at 300 K. The two states' parabolas cross 0.18 eV up, which is the classical barrier to capture without light. Any error in HSE06's gap passes into these energies. This capture is at the level (+1/0), 0.83 eV above the valence-band top and 0.74 eV below the conduction-band bottom. That isn't among the levels above, since the state at a charge of +1 misses being stable by 0.12 eV where it comes nearest. In that state, with one unpaired electron and 69% of the atoms' spin on three S and one As, it has 5 S at 2.62 to 3.06 Å, where Ag had 4 S at 2.55 to 2.60 Å, and lies 0.6 Å off the site, and one S atom has moved 0.7 Å towards the defect's site. Stiff modes rule the phonons' mean energy, and far softer ones the atoms' motion, so that Huang–Rhys factor can't be trusted. This isn't the light of a transition within Er's own d or f shells, which wasn't calculated. In our tests in GaN, this method's emission peaks were 0.15 to 0.9 eV too low.", "The 4f electrons of Er are held in the core, so any band edge, level or trapping that they would bring is left out. No run was made at a negative charge, since the search stops where PBEsol shows no level of the defect's own for more electrons, so such a state isn't ruled out.", "These further numbers aren't settled. At a charge of +1 the search for a trapped electron found one that is bound by 0.60 eV, but only 16% of it lies on its leading atom. The distortion that traps the electron costs 0.37 eV, so that its light would peak at 0.60 eV."]}, "run_times": {"this_property": ["Our DFT code, r²SCAN single point (16 atoms, 36 k-points): 10 s on 4 vCPUs (AMD EPYC).", "Our DFT code, HSE06 single point with band energies (16 atoms, 54 k-points, bands at 2 k-points): 3.8 min on 16 vCPUs (AMD EPYC).", "Our DFT code, r²SCAN single point with band energies (16 atoms, 54 k-points, bands at 4 k-points): 17 s on 4 vCPUs (AMD EPYC).", "Our DFT code, r²SCAN DFPT Γ-point phonons, permittivity and Born charges with their ground state (16 atoms, 72 k-points, 294-point k-mesh for the density and further k-points of its own for the field's response): 5.4 min on 16 vCPUs (AMD EPYC).", "pydefect, finite-size charge corrections, 18 runs: 1 to 3 s each on 4 vCPUs (AMD EPYC), summing to 38 s.", "Its runs, timed or not, include those on the perfect crystal, and any on an element, but not those behind its hull of competing phases."]}}